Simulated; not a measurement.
{"formula": "YFeCoSi2", "space_group": "I-4m2", "property": "electric field gradients and quadrupole couplings", "method": {"name": "r²SCAN", "program": "dft", "known_error": "In our tests on 74 crystals, none a known magnet or with a U, 83 quadrupole couplings lay typically 10% from the measured ones, but small ones can be far off, and in four salts with nearly degenerate d orbitals Fe's Mössbauer splittings were mostly 1.6 to 3 times too large."}, "notes": ["The gradients are for atoms at rest. Vzz is the tensor's principal value of largest size. A coupling is the size of eQVzz/h, for the isotope's tabulated quadrupole moment Q (Stone, IAEA, INDC(NDS)-0833, 2021).", "The gradients are those of the magnetic state, whose order, uneven filling of the orbitals or slight distortion can give a site a gradient or an asymmetry that the structure's symmetry forbids. Where it makes a site's atoms differ, the largest is given. An NQR line leaves out the hyperfine field of that order, which would split it.", "The remaining notes are on the crystal's structure and ground state.", "r²SCAN puts the magnetic metals Cr, Fe and Co too low in energy beside many of their compounds, so one that has been made can seem unstable, most of all where that element is among its competing phases."], "caution": "Some of these results are doubtful; see the notes after them.", "structure": {"cell": {"a": 3.921, "c": 9.548}, "sites": [["Y", "2a", 0, 0, 0], ["Fe", "2c", 0, 0.5, 0.25], ["Co", "2d", 0, 0.5, 0.75], ["Si", "4e", 0, 0, 0.3669]], "relaxed_in": "r²SCAN", "starting_structure": "a calculated one from the Open Quantum Materials Database"}, "values": {"sites": {"Y": {"Vzz_1e21_V_per_m2": -4.39, "asymmetry": 0.0}, "Fe": {"Vzz_1e21_V_per_m2": -0.42, "asymmetry": 0.0}, "Co": {"Vzz_1e21_V_per_m2": -1.56, "asymmetry": 0.0, "Vzz_axis": "along c", "isotope": "59Co", "quadrupole_coupling_size_MHz": 15.8, "highest_NQR_line_MHz": 3.39}, "Si": {"Vzz_1e21_V_per_m2": 2.74, "asymmetry": 0.37}}}, "ground_state": {"method": "r²SCAN", "program": "dft", "energy_above_hull_meV_per_atom": 19, "magnetic_order": "ferrimagnetic"}, "notes_on_the_results": {"notes": ["By Löwdin's projections, Co's d orbitals hold 8.00 electrons, and dxy + dx²−y² − (dxz + dyz)/2 − dz² is −0.16, with z along the axis of Vzz. These counts move charge from anions to cations, so they compare only between sites with like neighbours, and to about 0.03 electron. A positive imbalance makes Vzz more positive, but uneven p orbitals, which aren't counted, often outweigh it.", "At Y, Fe and Si, a coarser mesh of k-points may change the gradient by up to a quarter, or by 0.04 × 10²¹ V/m² where it is small.", "The remaining notes are on the crystal's structure and ground state.", "DFT often gives a metal weak moments that the real one lacks, so this one's may not be real."]}, "run_times": {"this_property": ["r²SCAN single point with electric field gradients, 2 runs (5 atoms, spin-polarised): 40 s (3,087 k-points) and 69 s (5,400 k-points) on 16 vCPUs (AMD EPYC).", "r²SCAN single point (5 atoms, 1,125 k-points, spin-polarised): 56 s on 4 vCPUs (AMD EPYC).", "Together these used 33 vCPU-minutes."]}}